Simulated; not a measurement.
{"formula": "Co3NbO8", "space_group": "Cc", "property": "Bader charges", "method": {"name": "r²SCAN+U (U = 2.3 eV on Co), with Bader's analysis of the density", "program": "our DFT code", "known_error": "In our tests on over 100 crystals, our DFT code's and VASP's mean charges of an element differed by 0.01 e in the median, and by about 0.3 e at most, in perchlorates, where our DFT code's match a calculation with all the electrons."}, "notes": ["Sites are numbered by element in the order of the structure's list, and are given only where an element's atoms differ by 0.05 e or more.", "A Bader charge is not an oxidation state: in a salt it's usually smaller, and in an alloy it also counts how the atoms share the space.", "Our own script averages the atoms' charges, and gives any maximum of the density on a bond between two like atoms of a non-metal or metalloid to those atoms.", "The remaining notes are on the crystal's structure and ground state.", "In our tests on oxides, the gap in r²SCAN with a U missed measured ones by 0.5 eV on average, and was about as often too wide as too narrow.", "r²SCAN+U can choose the wrong magnetic order, or give one to a crystal that really has none."], "structure": {"cell": {"a": 5.659, "b": 9.698, "c": 9.093, "beta": 90.23}, "sites": [["Co", "4a", 0, 0.087, 0], ["Co", "4a", 0.0051, 0.4129, 0.5001], ["Co", "4a", 0.2516, 0.1656, 0.5022], ["Nb", "4a", 0.2451, 0.337, 0.7834], ["O", "4a", 0.0057, 0.0781, 0.3878], ["O", "4a", 0.0333, 0.2542, 0.6194], ["O", "4a", 0.2491, 0.1661, 0.8884], ["O", "4a", 0.2515, 0.3274, 0.3965], ["O", "4a", 0.2537, 0.0001, 0.5994], ["O", "4a", 0.2595, 0.481, 0.6147], ["O", "4a", 0.4788, 0.2575, 0.6152], ["O", "4a", 0.496, 0.0799, 0.3845]], "relaxed_in": "r²SCAN+U (U = 2.3 eV on Co)", "starting_structure": "a calculated one from the Materials Project"}, "values": {"mean_charges_e": {"Co": 1.63, "Nb": 2.87, "O": -0.97}, "charges_of_unlike_sites_e": {"Co1": 1.68, "Co2": 1.54, "Co3": 1.68, "O1": -1.05, "O2": -0.96, "O3": -1.06, "O4": -0.9, "O5": -0.88, "O6": -0.96, "O7": -0.91, "O8": -1.05}, "mean_basin_volumes_Å3": {"Co": 6.9, "Nb": 9.2, "O": 11.9}}, "ground_state": {"method": "r²SCAN+U", "program": "our DFT code", "energy_above_hull_meV_per_atom": 164, "magnetic_order": "antiferromagnetic"}, "run_times": {"this_property": ["Our DFT code, r²SCAN+U single point with Bader charges (24 atoms, 168 k-points, spin-polarised): 5.0 min on 16 vCPUs (AMD EPYC)."]}}